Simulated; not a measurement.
{"formula": "La3Sc", "space_group": "I4/mmm", "property": "optical response and colour of a metal", "method": {"name": "r²SCAN", "program": "dft", "known_error": "In our tests on 21 metals, its reflectance near 633 nm missed the measured one by 4 percentage points in the median, but by 19 to 28 in copper, TiN and AuAl₂, and in an earlier test by 38 in VN."}, "notes": ["The spectrum is that of independent particles, without local fields or spin–orbit coupling. The free electrons' damping isn't calculated, but taken as 0.1 eV. The transitions between bands are smeared by 0.1 eV, and their lifetimes, which would smooth peaks and dips, are left out.", "A reflectance is a flat surface's at normal incidence, and the colour is that of its mirror reflection in daylight. They and ε are means over polarisations. The film is free-standing and has that mean ε, and the sunlight is AM1.5G. The sphere is far smaller than the wavelength, and a value for a range is a mean over photon energy.", "r²SCAN misplaces the f levels of La, so the transitions from or to them are unreliable.", "The lowest plasmon is taken as the first energy at which ε₁ rises through zero with an ε₂ under 2, or under 5 if that zero is sharp. The strongest peak of energy loss can lie far higher. Over 8 eV ε₁ often grazes zero, so the plasmon can be many eV wide, and another zero could have counted. Its energy hasn't been tested against measurement."], "structure": {"cell": {"a": 5.083, "c": 10.37}, "sites": [["La", "2a", 0, 0, 0], ["La", "4d", 0, 0.5, 0.25], ["Sc", "2b", 0, 0, 0.5]], "relaxed_in": "r²SCAN", "starting_structure": "a calculated one from the Materials Project"}, "values": {"unscreened_plasma_energy_of_free_electrons_eV": 3.78, "least_unscreened_plasma_energy_over_polarisations_eV": 3.55, "polarisation_of_plasmon_and_onset": "none, as they are those of the mean ε", "lowest_plasmon_eV": 10.24, "interband_onset_eV": null, "reflectance_percent": {"450 nm": 69, "550 nm": 71, "633 nm": 71, "650 nm": 71}, "permittivity_at_633_nm": {"ε1": -16, "ε2": 23}, "interband_ε2": {"0.5 eV": 122, "0.75 eV": 78, "1 eV": 53, "1.25 eV": 39, "1.5 eV": 33, "2 eV": 21, "3 eV": 8.4, "5 eV": 3.9}, "plasmonic_quality_−ε1/ε2_at_633_nm": 0.7, "colour_CIELAB": {"L*": 87, "a*": 0, "b*": 1, "C*": 1}, "sunlight_absorbed_by_an_opaque_piece_percent": 28, "daylight_through_a_10_nm_film_percent": 20, "width_of_hyperbolic_range_eV": 0.0, "absorption_of_a_small_sphere_in_water_um2_per_um3": {"400 to 700 nm": 14, "700 to 1350 nm": 3.4}, "mean_interband_ε2_from_800_to_2500_nm": 60}, "ground_state": {"method": "r²SCAN", "program": "dft", "energy_above_hull_meV_per_atom": 52, "magnetic_order": "none"}, "notes_on_the_results": {"notes": ["The free electrons' plasma energy is 3.78 eV (3.9 across c and 3.6 along c). With the transitions between bands, the lowest plasmon lies at 10.24 eV, where the mean ε₁ rises through zero and ε₂, with the free electrons' part, is 0.50. By axis, the lowest plasmons are: none under 8 eV across c and 7.52 eV along c.", "Up to 8 eV, the mean ε₂ of the transitions between bands has a local peak of 1.7 at 7.8 eV. It is already over 1 at 0.3 eV, the lowest energy that is looked at, so no onset is given. A clear window, in which it stays under 1 just above the plasmon, is looked for only where the plasmon lies under 5 eV.", "The absorption of a small sphere of it in water has no strong, clear peak between 0.5 and 5 eV, but rises to 134 μm² per μm³ by 5 eV. The sphere's plasmon needs ε₁ near −3.5 and a small ε₂."]}, "run_times": {"this_property": ["r²SCAN single point with independent-particle optics (4 atoms, 432 k-points, 102 bands, k·p interpolation between the k-points): 43 s on 4 vCPUs (AMD EPYC)."]}}